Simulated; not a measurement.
{"title": "A matched pair for the selective deposition of Ru: Ru(dmbd)(CO)₃, with no inhibitor, on Ru(0001) and on Si₂N₂O", "precursor": "Ru(dmbd)(CO)₃ [tricarbonyl(2,3-dimethylbutadiene)ruthenium]", "co-reactant": "H₂ [hydrogen]", "series": ["Selective deposition: each precursor, with no inhibitor, on two surfaces. The first is bare Ru(0001), and the second is amorphous Si₂N₂O with 1.7 NH₂, 3.4 OH and 3.4 NH per nm²", "Selective deposition: Ru(dmbd)(CO)₃ [tricarbonyl(2,3-dimethylbutadiene)ruthenium], with no inhibitor, on two surfaces. The first is bare Ru(0001), and the second is each member in turn"], "method": "Plane-wave PAW DFT, on periodic slabs. Learned potentials quenched any glass and proposed the poses and paths, and r²SCAN+rVV10 refined the lowest, so it gives the structures, bond lengths and charges. The other functionals' energies are single points on those structures, with hybrids only where the slab has a gap. A lower pose or path may exist, and only a few sorts of first reaction were searched.", "known_errors": "Such calculations failed our test of whether they predict a measured selectivity. A kinetic rule, which we fixed beforehand, turned their energies into a call of growth on one surface, on the other, or with no selectivity. It was right for 22 of 50 published cases (44%), where always saying “no selectivity” is right for 25. Of the 25 selective cases it got 6 and had 3 backwards, and it called 9 of the other 25 selective. Where all the functionals agreed it was right for 19 of 38. On 24 further cases it got 11, as does that same guess. This tests the slabs, the energies and that rule together, and says nothing of any one energy's accuracy. The simpler comparisons of rates that are given here weren't tested themselves, and neither they nor the methods' agreement should be read as a forecast of whether or where a film grows. Each surface is one small, ideal patch, which is taken to stay as it is. A rate is that of the most reactive site that was found, however scarce, so a face with few such sites can seem as reactive as one with many. Steps, grain boundaries, dirt, later reactions, the precursor's decomposition in the gas and the growth of nuclei are left out, so a ratio of first steps' rates isn't a film's selectivity. This method's transition states missed our check against measurements: r²SCAN+rVV10 put 18 of 19, mostly of small molecules on silicon and metals, lower against the gas than experiments do, and was off by 0.38 eV on average (76% of their mean size, or 3.7 decades in a rate at 250 °C), and rev-vdW-DF2 by 0.30 eV (59%). A second check judged r²SCAN+rVV10's mean errors by pass marks that we fixed beforehand. Its measurements are mostly of small molecules, and its desorptions mostly of weakly bound ones, near 200 K. The 55 free-energy barriers to desorption from metals were 22% off, mostly too high, which passes, but is no better than guessing one value for all (rev-vdW-DF2 was 30% off, mostly too low, and misses). Without Au and Ag r²SCAN+rVV10's error is 32%, which would miss. The 31 on bare oxides and graphite were 18% off, which passes (rev-vdW-DF2 was 29% off, and misses). The 20 prefactors of desorption were 1.5 decades off, mostly too high, which only just passes, but is no better than guessing one value for all. The 16 free-energy barriers to a first reaction on metals were 26% off, mostly too low, which misses (rev-vdW-DF2 was 26% off, mostly too low, and misses). The 14 free-energy barriers to a layer's decomposition on metals were 51% off, mostly too high, which misses, and is no better than guessing one value for all (rev-vdW-DF2 was 50% off, and misses). The worst was four times too high, in a perfect layer that left its fragments no free site, and 3 more layers gave no value. The 10 chances that a precursor reacts at a collision were 4.2 decades off, too high in 8, which misses, and is no better than guessing one value for all (rev-vdW-DF2 was 4.0 decades off, too high in 8, and misses). About half of those references are our estimates from the dose that saturates a face, whereas the calculation is for its best site. The 12 chances that H₂ or CH₄ reacts at a collision with a metal were 1.6 decades off, too high in 12, which passes (rev-vdW-DF2 was 1.0 decades off, too high in 10, and passes). The 43 full layers' densities were 27% off, which misses. On metals the outcome was right for 42 of 43 molecules that react on heating, and 18 of 27 that leave whole, which misses. Another 5 of its slowest cases hadn't ended. No rate was checked for a precursor of Mo, Ru or Hf, on a native oxide, or for any precursor on a layer. The Si₂N₂O slab isn't in its lowest form. The values here count from the slab as it was prepared, unless they say otherwise.", "definitions": "Energies are electronic ones, in eV, with no zero-point term. A binding energy, a top and a reaction energy count from the surface and the molecule apart, and are negative where they lie lower. A reaction's top is its highest saddle, or what stands in for one, and its products may lie higher still. Its barrier is that top above the whole molecule's bound state, as it's given. No barrier was searched between that state and the gas or a path's start, so the desorption barrier is taken as the binding's size. A reaction's values are those of the site where its path was followed, and its product may lie lower at another. A table of the fastest reaction's rates takes each method's own fastest at each temperature. A star marks what is bound to the surface, and ·H a molecule or ligand that has taken up a hydrogen.", "rates": {"about": "Rates are by transition-state theory, from each named method's energies on r²SCAN+rVV10's structures, with a value for each temperature. The spread is the range of the methods' logarithms. rev-vdW-DF2 and optB88-vdW are close kin, so their agreement shows little. Gases are ideal, with their translation, rigid rotation, symmetry number and spin. Calculated vibrations are r²SCAN+rVV10's harmonic ones, of the whole molecule and of the surface's light atoms that it engages. A small imaginary one counts as real, and any under 50 cm⁻¹ is raised to that. Estimated vibrations come from a rule of ours, which turns a gas's rigid motions into soft vibrations and is fitted to calculated ones, so their prefactors are only typical ones. On 919 calculated states, most of them outside that fit, it misses the free energy's thermal part by 12% on average (about 13-fold in a rate at 280 °C), and by far more with bulky ligands, so it's shifted to match a like calculated state where there is one. Every site is taken to cover 0.2 nm², to match the calculated one, to ignore its neighbours and to trap each molecule that strikes it while it's empty. Desorption follows from that by detailed balance. “At once” marks a constant over kT/h, about 10¹³ s⁻¹, where this theory fails and no spread is given. A reaction's rate is how fast an unreacted site is converted for good, if that were its only reaction. A product can fall back until its by-product leaves, or until a further step uses it up, which is assumed to take a second. Only the time that a site spends unreacted is counted, so a rate can exceed that step's. A reaction with no barrier, whose product lies below the bound molecule, is taken straight from the gas, with no wait as that molecule, so its rate is an upper limit. An H atom that splits off an arriving molecule on a metal is assumed not to return. The rate includes the wait for a molecule, so it can't exceed the collisions, and methods that all reach that limit may still differ on the barrier. Tunnelling, other conformers and a weakly bound molecule's free gliding are left out, so the spread isn't the whole error. These are single steps on an ideal face, and not rates of growth.", "celsius": [150, 250, 350], "pressures_Pa": {"precursor": 10, "co-reactant": 100}}, "surfaces": {"Ru(0001)": {"is": "bare Ru(0001)", "work_function_eV": {"r²SCAN+rVV10": 5.15}}, "Si₂N₂O": {"is": "amorphous Si₂N₂O with 1.7 NH₂, 3.4 OH and 3.4 NH per nm²", "note": "This is one patch of 1.2 nm² of one glass, whose sites differ from each other and from other patches'. Its top has tetrahedra that share an edge, which may be unusually reactive.", "slab's_band_edges_from_the_vacuum_eV": {"r²SCAN+rVV10": {"highest_filled": -5.58, "lowest_empty": -1.13}, "HSE06-D3(BJ)": {"highest_filled": -6.24, "lowest_empty": -1.03}}}}, "precursor_on_the_clean_surfaces": {"Ru(0001)": {"cell": "1.01 nm², 64 atoms before the gas, 3×3 k-points and 540 eV", "whole_molecule": {"held_by": "9 bonds between its C and the face's Ru, 3 bonds between its O and the face's Ru and 3 bonds between its Ru and the face's Ru", "shortest_distances_Å": {"its C to the face's Ru": 2.13, "its O to the face's Ru": 2.13, "its Ru to the face's Ru": 2.76}, "its_most_stretched_bond": "C–O, by 9%", "bader_charge_of_the_bound_molecule_e": -1.48, "binding_energy_eV": {"r²SCAN+rVV10": -4.14, "rev-vdW-DF2": -3.49, "optB88-vdW": -3.22, "spread": "0.92 eV (22%)"}, "vibrations": "calculated", "desorption": {"log10_prefactor_per_second_at_250_C": 20.8, "log10_rate_constant_per_second": {"r²SCAN+rVV10": [-28.4, -19.0, -12.6], "rev-vdW-DF2": [-20.7, -12.7, -7.4], "optB88-vdW": [-17.4, -10.1, -5.1], "spread": [11.0, 8.9, 7.5]}}}, "fastest_reaction_by_r²SCAN+rVV10_at_250_C": {"equation": "Ru(dmbd)(CO)₃ → Ru(dmbd)(CO)₂* + CO*", "doubts": ["Some of these results are doubtful; see the notes after them."], "sort": "scission of its Ru–CO bond", "bader_charge_of_the_gas's_atoms_at_its_end_e": -1.04, "vibrations": "calculated", "notes_on_the_results": {"doubts": ["No barrier was found on the path to its product, so its rate is an upper limit.", "Its reaction energy is that of a lower form of the product, to which no way was calculated."]}}, "log10_rate_of_the_fastest_reaction_per_site_per_second": {"r²SCAN+rVV10": [4.2, 4.1, 4.1], "rev-vdW-DF2": [4.2, 4.1, 4.1], "optB88-vdW": [4.2, 4.1, 4.1], "spread": [0.0, 0.0, 0.0]}, "other_reactions": [{"equation": "Ru(dmbd)(CO)₃ → C₉H₉O₃Ru* + H*, by C–H scission", "doubts": ["Some of these results are doubtful; see the notes after them."], "notes_on_the_results": {"doubts": ["In its product's settled form a further bond (Ru–C) is 43% longer than in the gas, and so has all but parted.", "Its reaction energy is that of a lower form of the product, to which no way was calculated."]}}]}}, "co_reactant_on_the_clean_surface": {"Ru(0001)": {"cell": "1.01 nm², 64 atoms before the gas, 3×3 k-points and 510 eV", "doubts": ["Some of these results are doubtful; see the notes after them."], "whole_molecule": {"held_by": "2 bonds between its H and the face's Ru", "shortest_distances_Å": {"its H to the face's Ru": 1.7}, "its_most_stretched_bond": "H–H, by 28%", "bader_charge_of_the_bound_molecule_e": -0.07, "binding_energy_eV": {"r²SCAN+rVV10": -0.68, "rev-vdW-DF2": -0.51, "optB88-vdW": -0.43, "spread": "0.25 eV (37%)"}, "vibrations": "calculated", "desorption": {"log10_prefactor_per_second_at_250_C": 14.7, "log10_rate_constant_per_second": {"r²SCAN+rVV10": [7.1, 8.5, 9.5], "rev-vdW-DF2": [9.1, 10.2, 10.9], "optB88-vdW": [10.1, 11.0, 11.6], "spread": [3.0, 2.5, 2.1]}}}, "fastest_reaction_by_r²SCAN+rVV10_at_250_C": {"equation": "H₂ → H* + H*", "doubts": ["Some of these results are doubtful; see the notes after them."], "sort": "scission of its H–H bond", "lengths_at_its_top_Å": {"H–H, parting": 1.17}, "bader_charge_of_the_gas's_atoms_at_its_end_e": -0.56, "barrier_eV": {"r²SCAN+rVV10": 0.02, "rev-vdW-DF2": 0.03, "optB88-vdW": 0.04, "spread": "0.02 eV"}, "top_eV": {"r²SCAN+rVV10": -0.66, "rev-vdW-DF2": -0.48, "optB88-vdW": -0.38, "spread": "0.28 eV (42%)"}, "reaction_energy_eV": {"r²SCAN+rVV10": -1.38, "rev-vdW-DF2": -1.17, "optB88-vdW": -1.04, "spread": "0.34 eV (25%)"}, "vibrations": "calculated", "notes_on_the_results": {"doubts": ["By r²SCAN+rVV10 at 250 °C its H could return within a second, so its rate holds only if that H is carried off."]}}, "log10_rate_of_the_fastest_reaction_per_site_per_second": {"r²SCAN+rVV10": [6.3, 6.2, 6.2], "rev-vdW-DF2": [6.3, 6.2, 6.2], "optB88-vdW": [6.3, 6.2, 6.2], "spread": [0.0, 0.0, 0.0]}, "notes_on_the_results": {"doubts": ["The bound molecule has a bond far longer than in the gas (H–H, by 28%), so it's only loosely called whole."]}}}, "comparison": {"about": "These are calculated steps on ideal slabs, and no forecast of whether or where a film grows, even where the methods agree. A rule that we built on such steps called 22 of 50 published cases of selective deposition rightly (44%), where always saying “no selectivity” gets 25. What follows comes from the same states as the rates above. The precursor's uptake is how often an empty site gains it for at least a second. Where the bound molecule stays that long, every collision is assumed to count, less any that a calculated saddle before that state turns back. Otherwise it's the collisions times the chance of its likeliest reaction that leaves its central atom there. It has a range where a product can fall back or carry that atom off, or where the whole molecule, if it ignored its neighbours, would fill most sites but leaves within a second, as the further step that uses that state up takes a second or no time. Where r²SCAN+rVV10 has a by-product leave within that second, its calculated exit is the further step, and gives no range.", "log10_of_the_precursor's_uptake_on_Ru(0001)_over_that_on_Si₂N₂O": {"rev-vdW-DF2": [18.0, 15.6, 14.0], "optB88-vdW": [14.3, 12.6, 11.4]}, "at_250_C": "By r²SCAN+rVV10, on Ru(0001) the precursor binds by 4.1 eV and stays, and is assumed to be taken up at every collision, which is an upper limit, as any barrier on its way in is left out. On Si₂N₂O the precursor is taken up by reacting (Ru(dmbd)(CO)₃ → Ru(dmbd)(CO)₂* + CO), at under 10^-10 s⁻¹. Its calculated uptake is at least tenfold faster on Ru(0001) by all 3 methods."}}